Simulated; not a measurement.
{"formula": "Cu4Zr7S16", "space_group": "R3m", "property": "point defect", "of": {"defect": "S vacancy", "site": ["S", "9b", 0.1694, 0.8306, 0.0176]}, "method": {"name": "r²SCAN supercell at one k-point, searched from several starting structures in PBEsol, corrected for its size, and set against HSE06's band edges", "program": "VASP 6.6.1, with our DFT code for the band edges and the permittivity, and pydefect 0.10.1 for the correction", "known_error": "Seven anion vacancies' levels were 0.6 eV from measured ones on average; formation energies were 0.5 eV off for Schottky and Frenkel pairs, nearly all in halides, and a like calculation of neutral oxygen vacancies was 0.8 eV off."}, "notes": ["The remaining notes are on the crystal's structure and ground state.", "r²SCAN puts Cu's and Ag's filled d levels too high, so such a compound's gap is typically 0.6 to 1.1 eV too narrow, and can close."], "caution": "Some of these results are doubtful; see the notes after them.", "structure": {"cell": {"a": 7.424, "c": 35.788}, "sites": [["Cu", "3a", 0, 0, 0], ["Cu", "3a", 0, 0, 0.119], ["Cu", "3a", 0, 0, 0.2866], ["Cu", "3a", 0, 0, 0.6202], ["Zr", "3a", 0, 0, 0.8099], ["Zr", "9b", 0.1616, 0.8384, 0.3891], ["Zr", "9b", 0.1676, 0.8324, 0.8931], ["S", "3a", 0, 0, 0.1845], ["S", "3a", 0, 0, 0.4304], ["S", "3a", 0, 0, 0.6838], ["S", "3a", 0, 0, 0.9341], ["S", "9b", 0.1612, 0.8388, 0.7658], ["S", "9b", 0.1678, 0.8322, 0.2642], ["S", "9b", 0.1694, 0.8306, 0.0176], ["S", "9b", 0.1743, 0.8257, 0.5178]], "relaxed_in": "r²SCAN", "starting_structure": "a guess, made by putting other elements into another crystal's structure, and relaxing or resizing it with learned potentials"}, "values": {"host_band_gap_eV": 1.09, "stable_charges": [2, 1, 0], "further_charges_may_be_stable": true, "transition_levels": [{"charges": "+2/+1", "above_valence_band_eV": 1.06, "below_conduction_band_eV": 0.03, "kind": "shallow donor"}, {"charges": "+1/0", "above_valence_band_eV": 1.08, "below_conduction_band_eV": 0.01, "kind": "shallow donor"}], "formation_energy_with_fermi_level_at_valence_band_top_eV": {"+2": -0.36, "+1": 0.7, "0": 1.78}, "formation_energy_with_fermi_level_in_mid_gap_eV": 0.73, "growth_for_these_energies": {"favours_the_defect": "most", "chemical_potentials_from_elements_at_0_K_eV": {"S": -0.83}, "in_equilibrium_with": ["elemental Cu", "solid CuZr₂S₄ from the Materials Project"]}, "opposite_growth": {"chemical_potentials_from_elements_at_0_K_eV": {"S": -0.27}, "in_equilibrium_with": ["solid CuS from the Materials Project", "solid ZrS₃ from the Materials Project"], "adds_to_formation_energy_eV": 0.55}}, "ground_state": {"method": "r²SCAN", "program": "our DFT code", "energy_above_hull_meV_per_atom": 0, "magnetic_order": "none"}, "notes_on_the_results": {"notes": ["Charges from +2 to 0 were calculated, in a supercell of 81 atoms whose images lie 12.7 Å apart. There, at one mean-value k-point, away from Γ, VASP relaxed seven defect structures with PBEsol, and then, with r²SCAN, the best at each charge that the defect held. A relaxation stops, often at its first step in the second functional, once it is predicted to gain under 4 meV more in the first or 8 meV in the second, and that gain is counted. One that runs out of steps may have up to 50 meV left. The size correction (after Kumagai and Oba) uses a static permittivity of 18 to 30 by axis, from our DFT code's perturbation theory with r²SCAN. That functional gives this crystal a direct gap of only 0.46 eV, so the permittivity is a rough one, from a coarse k-mesh that avoids the points of high symmetry. Of three sites it is on the one that is lowest at a charge of +2, by 0.03 and 0.90 eV in PBEsol. Its other charges were started only there, and on another site its levels may differ. Of the eight sites that S has, only three were calculated.", "Aligned by the mean electrostatic potential, HSE06's valence-band top lies 0.50 eV below r²SCAN's, and its conduction-band bottom 0.13 eV above r²SCAN's, whose gap is 0.46 eV with the supercell's settings. Unless it is said below, a deep level stays put while those edges move, so its depth changes by that edge's shift.", "The level (+2/+1) is shallow: no deeper state of its electron was found by a search that began in PBEsol, and a hydrogen-like model with a calculated band mass of 0.37 free-electron masses binds it by roughly 0.031 eV. The level (+1/0) is shallow: no deeper state of its electron was found by a search that began in PBEsol, and a hydrogen-like model with a calculated band mass of 0.37 free-electron masses binds it by under 0.01 eV.", "At a charge of +2, its nearest Cu (at first 2.27 Å away) moves about 0.75 Å outwards, and its 2 nearest Zr (at first 2.50 Å away) move about 0.4 Å outwards.", "No run was made at a negative charge, since the search stops where PBEsol shows no level of the defect's own for more electrons, so such a state isn't ruled out.", "With the Fermi level less than 0.18 eV above the valence-band top its energy is below zero, so it would form until it had pushed the Fermi level back."]}, "run_times": {"this_property": ["Our DFT code, r²SCAN single point (27 atoms, 25 k-points): 12 s on 4 vCPUs (AMD EPYC).", "Our DFT code, HSE06 single point (27 atoms, 32 k-points): 97 s on 32 vCPUs (Intel Xeon).", "Our DFT code, r²SCAN single point with band energies (27 atoms, 32 k-points, bands at 4 k-points): 12 s on 4 vCPUs (AMD EPYC).", "Our DFT code, r²SCAN DFPT permittivity and Born charges with their ground state (27 atoms, 25 k-points): 15 min on 16 vCPUs (AMD EPYC).", "Our DFT code, r²SCAN DFPT Γ-point phonons with their ground state (27 atoms, 25 k-points): 4.1 h on 16 vCPUs (Intel Xeon).", "pydefect, finite-size charge corrections, 6 runs: 2 s each on 4 vCPUs (AMD EPYC), summing to 12 s.", "Its runs, timed or not, include those on the perfect crystal, and any on an element, but not those behind its hull of competing phases."]}}